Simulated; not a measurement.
{"formula": "BaNb2O6", "space_group": "Pbam", "property": "Seebeck coefficient against doping and temperature", "of": {"carriers": "electrons"}, "method": {"name": "Boltzmann equation at a constant relaxation time, on r²SCAN's bands with spin–orbit coupling", "program": "The DFT code and BoltzTraP2 26.3.1", "known_error": "In our only tests with gaps over 1 eV in r²SCAN, on three oxides and TiCoSb, whose gaps reach 2.2 eV, it fell short of all 14 measured coefficients, typically by a third. Our checks add no k-points between the lines that a note describes, so a value can occasionally be off by several times what they show, above all where many bands cross near an edge, as in a supercell."}, "notes": ["Each mass is that of one parabolic band with as many electrons and the same conductivity or Seebeck coefficient.", "The values without an axis are for grains of all orientations side by side.", "While one sign of carrier conducts, the coefficient depends on how the relaxation time changes with energy, and not on its length. The second set of values has scattering in proportion to the density of states, which in doped crystals missed measurements by more, nearly always falling short, and sometimes had the wrong sign.", "Doping only moves the Fermi level in the static crystal's bands, which is crude at 10²¹ per cm³. Phonon drag and polarons are left out, and whether the crystal can be so doped or so heated isn't calculated.", "The remaining notes are on the crystal's structure and ground state.", "A measured crystal that otherwise matches it is reported with a distortion to a lower symmetry, which the calculated one lacks.", "In a wide-gap oxide of Ti, V, Nb, Ta, Mo or W, the gap in r²SCAN is typically 0 to 15% below the measured edge of absorption, by our tests."], "caution": "Some of these results are doubtful; see the notes after them.", "structure": {"cell": {"a": 6.13, "b": 10.47, "c": 3.897}, "sites": [["Ba", "2a", 0, 0, 0], ["Nb", "4h", 0.0447, 0.3483, 0.5], ["O", "4g", 0.0925, 0.3483, 0], ["O", "4h", 0.1136, 0.8048, 0.5], ["O", "4h", 0.1955, 0.5397, 0.5]], "relaxed_in": "r²SCAN", "starting_structure": "a measured one from the Crystallography Open Database"}, "values": {"net_doping_per_cm3": [1e+18, 1e+19, 1e+20, 1e+21], "seebeck_coefficient_microvolt_per_K": {"300 K": [-564, -368, -185, -71], "600 K": [-680, -482, -290, -132], "900 K": [-747, -549, -353, -176]}, "seebeck_coefficient_with_scattering_by_density_of_states_microvolt_per_K": {"300 K": [-497, -301, -118, -14], "600 K": [-598, -401, -209, -77], "900 K": [-672, -474, -281, -126]}, "seebeck_coefficient_by_axis_microvolt_per_K": {"a": {"300 K": [-537, -340, -154, -55], "600 K": [-641, -444, -252, -106], "900 K": [-712, -514, -319, -152]}, "b": {"300 K": [-566, -369, -190, null], "600 K": [null, null, null, null], "900 K": [null, null, null, null]}, "c": {"300 K": [-567, -371, -188, -71], "600 K": [-683, -485, -293, -136], "900 K": [-751, -553, -358, -180]}}, "conductivity_over_relaxation_time_1e18_per_ohm_m_s": {"300 K": [0.023, 0.23, 2.2, 15], "600 K": [0.018, 0.18, 1.7, 14], "900 K": [0.015, 0.15, 1.5, 13]}, "conductivity_over_relaxation_time_by_axis_1e18_per_ohm_m_s": {"a": {"300 K": [0.0063, 0.062, 0.54, 2.3], "600 K": [0.0037, 0.037, 0.34, 2.1], "900 K": [0.0026, 0.026, 0.25, 1.9]}, "b": {"300 K": [0.0096, 0.095, 0.9, null], "600 K": [null, null, null, null], "900 K": [null, null, null, null]}, "c": {"300 K": [0.055, 0.54, 5.2, 36], "600 K": [0.043, 0.43, 4.2, 34], "900 K": [0.037, 0.37, 3.6, 32]}}, "fermi_level_above_the_conduction_band_bottom_eV": {"300 K": [-0.1, -0.04, 0.03, 0.15], "600 K": [-0.28, -0.16, -0.03, 0.13], "900 K": [-0.48, -0.3, -0.12, 0.1]}, "conductivity_mass_in_electron_masses": {"300 K": [1.2, 1.2, 1.3, 1.9], "600 K": [1.6, 1.6, 1.6, 2.0], "900 K": [1.9, 1.9, 1.9, 2.1]}, "seebeck_mass_in_electron_masses": {"300 K": [1.7, 1.7, 1.8, 2.4], "600 K": [2.1, 2.1, 2.2, 2.6], "900 K": [2.4, 2.4, 2.4, 2.6]}, "highest_power_factor_over_relaxation_time_1e10_W_per_m_K2_s": {"300 K": 8.3, "600 K": 24, "900 K": 41}, "doping_at_that_power_factor_per_cm3": {"300 K": 3e+20, "600 K": 1e+21, "900 K": 1e+21}, "seebeck_coefficient_at_that_power_factor_microvolt_per_K": {"300 K": -127, "600 K": -132, "900 K": -176}, "gap_of_these_bands_eV": 3.09}, "ground_state": {"method": "r²SCAN", "program": "dft", "energy_above_hull_meV_per_atom": 0, "magnetic_order": "none"}, "notes_on_the_results": {"notes": ["The bands have a gap of 3.09 eV, against a gap of 3.09 eV without spin–orbit coupling.", "Within 0.3 eV of their bottom, the conduction bands have minima at Γ (one valley) and at the zone-boundary point k = (0.5, 0, 0) (one valley, 0.13 eV higher). Here k is in the reciprocal axes of the conventional cell. Valleys with a barrier of under 15 meV between them count as one. Where two bands cross, the interpolation can make the crossing look like a valley.", "The sums count the calculated bands' states within 1.2 eV of the band edges, with BoltzTraP2's limit on the Fermi function's argument (fd._FD_XMAX) set to 60. For the second set, our script finds the mean squared velocity at each energy in bins of 0.005 meV, on up to eight randomly shifted k-meshes.", "BoltzTraP2 interpolated the bands from 597 k-points that symmetry leaves distinct, and misses further points near the edges by about 1 meV. The crystal's lattice planes lie up to 10.5 Å apart, so each k-point near a band edge was put on a line of 12 across the zone, at right angles to those planes. As a check, the sums were repeated with lines of half as many, and with a Fourier series that is smoother from one line to the next, each time with other random shifts. That changes the given tables of Seebeck coefficients and conductivities by 4% or less, with a coefficient's size taken as at least 86 μV/K and at most 500. Any that it changes by over 5%, or doesn't give, is null, as is an axis's coefficient wherever its conductivity is. So is any mass or power factor that rests on one, or itself changes by over 10%, or whose best doping isn't settled.", "The highest power factor is sought among the dopings of 10¹⁷ to 10²¹ per cm³ that give the coefficient the carriers' own sign, and leave the Fermi level within 0.5 eV of the gap. At 600 and 900 K it is still rising at one of those limits.", "The remaining notes are on the crystal's structure and ground state.", "The crystal's relaxation began in space group P2_1/c with 18 atoms in the primitive cell, and ended within 0.03 Å of the higher symmetry of space group Pbam."]}, "run_times": {"this_property": ["r²SCAN+SOC single point with band energies, 5 runs (18 atoms, 36 k-points): from 38 s (bands at 31 k-points) to 7.3 min (bands at 220 k-points) on 16 vCPUs, summing to 19 min.", "BoltzTraP2, band interpolation and Boltzmann transport, 3 runs (18 atoms, 18 bands): from 21 s to 24 s (both of those: 597 irreducible k-points) on 4 vCPUs (AMD EPYC), summing to 66 s.", "BoltzTraP2, band interpolation and search for valleys (18 atoms, 18 bands, 259 irreducible k-points): 3 s on 4 vCPUs (Intel Xeon).", "Together these used 5.3 vCPU-hours."]}}